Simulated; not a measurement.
{"formula": "V6NiSi", "space_group": "Pm-3", "property": "relaxed structure and formation energy", "method": {"name": "r²SCAN", "program": "dft", "known_error": "On magnetic metals in our tests, it missed measured formation enthalpies by 0.08 eV per atom and volumes by 2% on average. Its competing phases and elements may have used one too. Put on one zero, their energies agreed within 0.13 meV per atom in nine of ten, but about one magnetic run in fifty ended in another state."}, "notes": ["A learned potential took the relaxation's first steps, and DFT finished it. No distortion of lower symmetry was looked for, except any that an order of spins or orbitals brings, so the crystal may be unstable against one.", "The hull is built from a list of measured and predicted phases of these elements, in the same method. Most of those were relaxed by a learned potential and then loosely by DFT, which in a few left the potential's cell as it was.", "In our tests the cohesive energies of 22 transition metals missed by 0.4 eV per atom on average, and a compound carries its elements' errors in proportion.", "The states at the Fermi level are averaged over about 0.1 eV.", "The formation energy is relative to bcc V, ferromagnetic fcc Ni and diamond Si.", "Our list of phases has no other structure of this formula, so none was compared."], "caution": "Some of these results are doubtful; see the notes after them.", "structure": {"cell": {"a": 4.66}, "sites": [["V", "6f", 0.2481, 0, 0.5], ["Ni", "1a", 0, 0, 0], ["Si", "1b", 0.5, 0.5, 0.5]], "relaxed_in": "r²SCAN", "before_relaxation": {"source": "a calculated one from the Open Quantum Materials Database", "space_group": "Pm-3", "cell": {"a": 4.663}, "sites": [["V", "6f", 0.2481, 0, 0.5], ["Ni", "1a", 0, 0, 0], ["Si", "1b", 0.5, 0.5, 0.5]]}}, "values": {"formation_energy_eV_per_atom": -0.314, "energy_above_hull_meV_per_atom": 26, "cohesive_energy_eV_per_atom": 4.98, "band_gap_eV": 0.0, "states_at_fermi_level_per_eV_per_atom": 1.12, "unenhanced_sommerfeld_coefficient_mJ_per_K2_per_mol_of_atoms": 2.63, "density_g_per_cm3": 6.44, "volume_Å3_per_atom": 12.65, "magnetic_order": "ferromagnetic", "kind_of_order_is_decided_in_this_method": true, "net_moment_μB_per_formula_unit": 2.8, "dimensions_of_bonding": 3, "is_polar": false, "nearest_neighbours_Å": {"V–V": 2.31, "V–Ni": 2.6, "V–Si": 2.61}, "neighbours": {"V": "10 V (1 at 2.31, 1 at 2.35 and 8 at 2.85 Å), 2 Ni at 2.60 Å and 2 Si at 2.61 Å", "Ni": "12 V at 2.60 Å [icosahedron]", "Si": "12 V at 2.61 Å [icosahedron]"}, "lowest_mixture_of_other_formulas": [{"formula": "V3Ni", "space_group": "Pm-3n", "share_of_atoms": 0.5, "formation_energy_eV_per_atom": -0.17, "structure_is_from": "the Materials Project"}, {"formula": "V3Si", "space_group": "Pm-3n", "share_of_atoms": 0.5, "formation_energy_eV_per_atom": -0.509, "structure_is_from": "the Materials Project"}], "energy_above_that_mixture_meV_per_atom": 26}, "notes_on_the_results": {"notes": ["The relaxed crystal is itself among the listed phases, one from OQMD.", "DFT often gives a metal weak moments that the real one lacks, so this one's may not be real."]}, "run_times": {"relaxation_and_ground_state": ["The learned potential PET-OMat, first guess at the structure, which DFT may not use (8 atoms): 11 s on 4 vCPUs (AMD EPYC).", "r²SCAN single point, 8 runs (8 atoms): from 7 s (5×5×5 k-mesh, spin-polarised) to 36 s (432 k-points, spin-polarised, light settings) on 4 vCPUs (AMD EPYC), summing to 2.3 min.", "r²SCAN single point, 2 runs (16 atoms, 6×6×6 k-mesh, spin-polarised, light settings): 15 s each on 16 vCPUs (AMD EPYC).", "r²SCAN relaxation (8 atoms, 432 k-points, spin-polarised, 4 steps): 6 s on 16 vCPUs (AMD EPYC).", "r²SCAN single point (16 atoms, 432 k-points, spin-polarised): 47 s on 16 vCPUs (AMD EPYC).", "r²SCAN single point with band energies (8 atoms, 864 k-points, bands at 121 k-points, spin-polarised): 10 s on 16 vCPUs (AMD EPYC).", "Together these used 35 vCPU-minutes."]}}